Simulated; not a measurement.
{"formula": "BaLa2CuO5", "space_group": "I4/mcm", "property": "phonon spectrum", "method": {"name": "harmonic phonons by finite displacements in r²SCAN", "program": "Our DFT code for the forces and phonopy 4.13 for the interpolation, with our own scripts for the force constants and sums", "known_error": "In our tests of r²SCAN, 11 of 136 crystals with a measured structure had an imaginary mode, and in 7 crystals whose lowest mode was at 20i to 73i cm⁻¹, VASP's lay within 9 cm⁻¹ of it."}, "notes": ["The force constants are from frozen waves at 5 distinct wavevectors, on a superlattice that is at least 13 Å across.", "Its magnetic state has less symmetry than its space group, as has any distortion that comes with it, which can split modes, and where it makes two kinds of one named point, the softer is listed.", "The LO–TO splitting is from Born charges and ε∞ found by perturbation theory in our DFT code with PBEsol+U, on the crystal as relaxed in PBEsol+U, with a U of 7 eV on Cu, so the longitudinal modes and the highest frequency are less sure than the rest.", "The zone's boundary is listed only where a wave doubles the cell.", "The dispersion's lines are in the reciprocal axes of the conventional cell, and run from Γ up to the wave that doubles the primitive cell. A point with * is interpolated, which is least sure for the lowest branches, and can make a real mode imaginary. At ζ = 0 the longitudinal modes have their shift for that direction. The moments make some equivalent directions unlike. Each line is only one of those, and its indices don't say which.", "A negative frequency is an imaginary one.", "Wavevectors q are in the reciprocal axes of the conventional cell.", "The remaining notes are on the crystal's structure and ground state.", "r²SCAN can choose the wrong magnetic order, or give one to a crystal that really has none."], "caution": "Some of these results are doubtful; see the notes after them.", "values": {"has_imaginary_modes": true, "most_imaginary_frequency_cm-1": -245, "most_imaginary_at": "q = (1/2, 1/2, 0)", "highest_frequency_cm-1": 638, "optical_frequencies_at_gamma_cm-1": [-197, -197, 38, 64, 66, 73, 78, 80, 85, 101, 103, 106, 111, 143, 145, 145, 147, 152, 157, 165, 169, 179, 180, 190, 201, 204, 205, 207, 217, 230, 247, 248, 252, 262, 268, 283, 290, 300, 337, 346, 353, 358, 379, 388, 496, 505, 516, 551, 564, 592, 614], "frequencies_at_zone_boundary_cm-1": {"q = (1/2, 1/2, 0)": [-245, -200, 63, 70, 71, 78, 79, 87, 90, 95, 95, 98, 101, 102, 106, 122, 123, 139, 140, 145, 147, 147, 162, 177, 180, 180, 187, 190, 204, 212, 215, 218, 225, 248, 265, 277, 282, 295, 297, 312, 320, 325, 357, 361, 378, 388, 432, 474, 496, 500, 559, 593, 598, 623], "q = (0, 0, 1)": [-240, -134, 39, 48, 64, 69, 70, 77, 79, 80, 99, 107, 109, 113, 113, 113, 121, 130, 142, 143, 151, 162, 169, 170, 177, 179, 181, 195, 202, 219, 220, 225, 233, 234, 235, 267, 269, 286, 300, 305, 309, 325, 335, 376, 381, 388, 389, 495, 501, 503, 556, 590, 608, 635], "q = (1/2, 0, 1/2)": [-210, -209, 53, 55, 63, 65, 79, 87, 90, 90, 94, 96, 108, 112, 120, 123, 128, 131, 134, 140, 147, 150, 167, 172, 179, 186, 198, 200, 207, 210, 212, 216, 223, 233, 250, 256, 283, 290, 306, 313, 330, 332, 349, 361, 377, 381, 394, 495, 503, 543, 544, 574, 608, 618]}, "dispersion_cm-1": {"(ζ, 0, 0)": {"ζ = 0": [-197, -197, 0, 0, 0, 38, 65, 71, 73, 78, 80, 87, 101, 103, 106, 111, 145, 145, 145, 147, 157, 162, 169, 178, 180, 189, 201, 201, 204, 205, 213, 230, 247, 248, 252, 262, 268, 276, 283, 292, 337, 346, 353, 358, 373, 388, 408, 496, 505, 524, 551, 590, 592, 614], "ζ = 1/2*": [-210, -205, 51, 54, 65, 69, 76, 85, 85, 87, 91, 108, 108, 111, 117, 122, 128, 134, 134, 140, 143, 152, 156, 167, 189, 192, 192, 198, 200, 210, 216, 220, 221, 226, 247, 279, 285, 288, 294, 309, 322, 338, 359, 360, 366, 389, 403, 495, 504, 519, 565, 575, 597, 623], "ζ = 1": [-240, -134, 39, 48, 64, 69, 70, 77, 79, 80, 99, 107, 109, 113, 113, 113, 121, 130, 142, 143, 151, 162, 169, 170, 177, 179, 181, 195, 202, 219, 220, 225, 233, 234, 235, 267, 269, 286, 300, 305, 309, 325, 335, 376, 381, 388, 389, 495, 501, 503, 556, 590, 608, 635]}, "(ζ, ζ, 0)": {"ζ = 0": [-197, -197, 0, 0, 0, 38, 65, 73, 76, 78, 80, 85, 101, 103, 106, 111, 143, 145, 145, 147, 157, 165, 169, 177, 180, 190, 200, 201, 204, 205, 217, 230, 247, 248, 252, 262, 268, 282, 283, 299, 337, 345, 353, 358, 379, 388, 402, 496, 505, 544, 551, 564, 592, 614], "ζ = 1/4*": [-226, -200, 46, 52, 56, 71, 72, 80, 84, 84, 93, 97, 102, 102, 112, 115, 127, 137, 141, 142, 153, 157, 168, 170, 183, 191, 197, 199, 203, 207, 215, 217, 237, 254, 257, 260, 276, 287, 294, 307, 334, 348, 348, 357, 365, 389, 416, 496, 503, 513, 562, 578, 595, 616], "ζ = 1/2": [-245, -200, 63, 70, 71, 78, 79, 87, 90, 95, 95, 98, 101, 102, 106, 122, 123, 139, 140, 145, 147, 147, 162, 177, 180, 180, 187, 190, 204, 212, 215, 218, 225, 248, 265, 277, 282, 295, 297, 312, 320, 325, 357, 361, 378, 388, 432, 474, 496, 500, 559, 593, 598, 623]}, "(0, 0, ζ)": {"ζ = 0": [-197, -197, 0, 0, 0, 38, 65, 66, 73, 78, 80, 85, 101, 106, 110, 125, 143, 145, 145, 147, 152, 157, 165, 169, 179, 180, 190, 201, 204, 207, 215, 217, 230, 247, 248, 259, 268, 277, 290, 299, 337, 346, 353, 356, 358, 379, 388, 496, 516, 551, 559, 564, 610, 614], "ζ = 1/2*": [-221, -179, 34, 37, 39, 66, 73, 74, 79, 82, 86, 90, 106, 110, 111, 126, 133, 134, 146, 149, 150, 157, 166, 177, 177, 185, 185, 189, 199, 215, 224, 224, 235, 238, 243, 267, 268, 281, 289, 300, 322, 336, 349, 355, 378, 383, 389, 495, 510, 519, 561, 580, 608, 626], "ζ = 1": [-240, -134, 39, 48, 64, 69, 70, 77, 79, 80, 99, 107, 109, 113, 113, 113, 121, 130, 142, 143, 151, 162, 169, 170, 177, 179, 181, 195, 202, 219, 220, 225, 233, 234, 235, 267, 269, 286, 300, 305, 309, 325, 335, 376, 381, 388, 389, 495, 501, 503, 556, 590, 608, 635]}}, "density_of_states": {"bin_width_cm-1": 40, "percent_of_modes": [0, 10, 15, 12, 11, 11, 5, 7, 6, 5, 1, 0, 5, 2, 3, 3], "percent_imaginary": 3.7}, "mean_frequency_cm-1": null, "zero_point_energy_meV_per_atom": null, "vibrational_entropy_J_per_K_mol_atoms": null, "isochoric_heat_capacity_J_per_K_mol_atoms": null}, "structure": {"cell": {"a": 6.88, "c": 11.634}, "sites": [["Ba", "4a", 0, 0, 0.25], ["La", "8h", 0.1738, 0.6738, 0], ["Cu", "4b", 0, 0.5, 0.25], ["O", "4c", 0, 0, 0], ["O", "16l", 0.142, 0.642, 0.368]], "relaxed_in": "r²SCAN", "starting_structure": "a calculated one from the Alexandria database"}, "ground_state": {"method": "r²SCAN", "program": "our DFT code", "energy_above_hull_meV_per_atom": 55, "magnetic_order": "antiferromagnetic"}, "notes_on_the_results": {"notes": ["There are imaginary modes at 5 of the 5 wavevectors that were calculated. The lowest calculated mode is 245i cm⁻¹ at q = (1/2, 1/2, 0). It has 99% of its kinetic energy on O, and moves the atoms mostly perpendicular to c. O moves furthest. So the crystal would distort at 0 K, unless zero-point motion prevents it. Heat can make such a structure stable, which harmonic phonons can't show.", "The optical frequencies at Γ are without the shift of the longitudinal modes, which takes none above the highest.", "The sums over the modes don't count as values, since they need every mode to be real. With every imaginary mode, which is 3.7% of all, taken as a real one of the same size, the sums over the zone give a mean frequency of 240 cm⁻¹, a zero-point energy of 44.7 meV per atom, and at 298 K an entropy of 28.1 and a heat capacity of 21.8 J/(K·mol of atoms). The lowest gap in the spectrum runs from 432 to 474 cm⁻¹.", "The forces are those of its calculated antiferromagnetic order at 0 K.", "The remaining notes are on the crystal's structure and ground state.", "The crystal lies 55 meV per atom above another structure of this formula, one from our own calculations in space group P4/mbm.", "A distortion to a lower symmetry strains the crystal by up to 0.8% and shifts atoms by up to 0.06 Å, which is averaged out in the structure that is given.", "Without a U, the gap in r²SCAN of a compound with moments on an open d shell can be several times too narrow."]}, "run_times": {"this_property": ["Our DFT code, r²SCAN single point, 77 runs (spin-polarised): from 31 s (18 atoms, 6×6×6 k-mesh) to 8.4 min (36 atoms, 108 k-points) on 16 vCPUs, summing to 2.9 h.", "Our DFT code, PBEsol+U single point, 3 runs (spin-polarised): from 33 s (18 atoms, 144 k-points) to 51 s (36 atoms, 16 k-points) on 4 vCPUs (AMD EPYC), summing to 2.1 min.", "Our DFT code, PBEsol+U single point, 2 runs (36 atoms, spin-polarised): 38 s (72 k-points) and 62 s (128 k-points) on 16 vCPUs (AMD EPYC).", "Our DFT code, PBEsol+U search for the lowest filling of the orbitals (36 atoms, 8 k-points, spin-polarised, light settings): 3.6 min on 4 vCPUs (AMD EPYC).", "Our DFT code, PBEsol+U relaxation (36 atoms, 36 k-points, spin-polarised, 9 steps): 55 s on 16 vCPUs (AMD EPYC).", "Our DFT code, PBEsol+U single point with band energies, 3 runs (18 atoms, 144 k-points, spin-polarised): from 20 s (bands at 33 k-points) to 95 s (bands at 94 k-points) on 16 vCPUs, summing to 2.2 min.", "Our DFT code, PBEsol+U DFPT permittivity and Born charges with their ground state (18 atoms, 96 k-points, further k-points of its own for the field's response, spin-polarised): 81 s on 16 vCPUs (AMD EPYC).", "phonopy, phonon spectrum and thermal properties from given force constants (18 atoms): 4 s on 4 vCPUs (AMD EPYC).", "phonopy, phonon density of states from given force constants (18 atoms): 2 s on 4 vCPUs (AMD EPYC).", "phonopy, phonon dispersion from given force constants (18 atoms): 1 s on 4 vCPUs (AMD EPYC).", "Together these used 48 vCPU-hours."]}}